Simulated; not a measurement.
{"formula": "Sr2LaCu2GaO7", "space_group": "Ima2", "property": "surface energy and band edges", "of": {"face": "(1 1 0)", "terminations": ["Cu, with SrO at 0.29 Å, half a plane of O at 0.57 Å and O at 1.06 Å beneath it as cut", "half a plane of O, with La at 0.97 Å beneath it as cut"]}, "method": {"name": "r²SCAN on a slab", "program": "dft"}, "notes": ["The cut isn't flat, but goes round some atoms.", "The slab's two sides differ, so its energy and stress are their means, and any pair of numbers is in the order of the terminations.", "The slab is bare and stoichiometric. A learned potential (PET-OMat) chose its cut.", "The remaining notes are on the crystal's structure and ground state.", "r²SCAN can choose the wrong magnetic order, or give one to a crystal that really has none."], "caution": "Some of these results are doubtful; see the notes after them.", "structure": {"cell": {"a": 23.091, "b": 5.568, "c": 5.45}, "sites": [["Sr", "8c", 0.1532, 0.0179, 0], ["La", "4a", 0, 0, 0.0038], ["Cu", "8c", 0.078, 0.5012, 0.0041], ["Ga", "4b", 0.25, 0.5707, 0.9656], ["O", "4b", 0.25, 0.6263, 0.6219], ["O", "8c", 0.0679, 0.2481, 0.2528], ["O", "8c", 0.071, 0.7502, 0.7547], ["O", "8c", 0.1777, 0.0481, 0.5291]], "relaxed_in": "r²SCAN", "starting_structure": "a calculated one from the Materials Project", "slab": {"atoms": 78, "thickness_A": 16.2, "surface_cell": {"a": 5.45, "b": 12.19, "gamma": 77.1}}}, "values": {"mean_surface_energy_J_per_m2": null, "ionisation_energy_eV": null, "electron_affinity_eV": null}, "ground_state": {"method": "r²SCAN", "program": "dft", "energy_above_hull_meV_per_atom": 0, "magnetic_order": "antiferromagnetic"}, "notes_on_the_results": {"notes": ["As cut, the slab has an electric field inside, from a polar cut or from charge that passes between its sides, and it wasn't relaxed. Another termination of this face needn't have one. Such a field tilts a slab's levels, and makes its energy depend on its thickness. So its figures are unreliable, and none is given as a value.", "The cut breaks 12.4 Sr–O (2.49 to 2.72 Å), 6.2 Cu–O (1.96 to 1.97 Å) and 6.2 La–O (2.51 to 2.55 Å) bonds per nm², for the two new faces together.", "The remaining notes are on the crystal's structure and ground state.", "Without a U, the gap in r²SCAN of a compound with moments on an open d shell can be several times too narrow."], "on_the_method": {"known_error": "None applies, since it gives no value."}}, "run_times": {"this_property": ["The learned potential PET-OMat, first guess at the structure, which DFT may not use (26 atoms): 16 s on 4 vCPUs (Intel Xeon).", "The learned potential PET-OMat, screening and relaxations of candidate slabs, 5 runs: from 70 s (at most 96 atoms, 1 face) to 4.3 min (at most 200 atoms, 6 faces) on 16 vCPUs, summing to 12 min.", "r²SCAN single point, 24 runs (spin-polarised): from 43 s (26 atoms, 96 k-points) to 16 min (130 atoms, 12 k-points, cell with vacuum) on 16 vCPUs, summing to 2.4 h.", "r²SCAN single point, 7 runs (spin-polarised, cell with vacuum): from 12 min (130 atoms, 40 k-points) to 45 min (156 atoms, 28 k-points) on 32 vCPUs, summing to 2.4 h.", "r²SCAN single point (26 atoms, 9 k-points, spin-polarised, cell with vacuum): 37 s on 4 vCPUs (AMD EPYC).", "r²SCAN relaxation in a fixed cell, 8 runs (spin-polarised, cell with vacuum): from 40 s (26 atoms, 20 k-points, 5 steps) to 13 min (104 atoms, 15 k-points, 5 steps) on 16 vCPUs (AMD EPYC), summing to 38 min.", "r²SCAN relaxation in a fixed cell, 3 runs (spin-polarised, cell with vacuum): from 10 min (130 atoms, 21 k-points, 6 steps) to 19 min (156 atoms, 15 k-points, 7 steps) on 32 vCPUs (AMD EPYC), summing to 41 min.", "HSE06 single point with band energies (26 atoms, 25 k-points, bands at 5 k-points, spin-polarised): 2.6 min on 16 vCPUs (AMD EPYC).", "r²SCAN single point with band energies (26 atoms, 25 k-points, bands at 1 k-point, spin-polarised): 56 s on 4 vCPUs (AMD EPYC).", "r²SCAN single point with band energies, 2 runs (spin-polarised): 27 s (26 atoms, 64 k-points, bands at 1 k-point) and 3.4 min (52 atoms, 36 k-points, bands at 38 k-points, cell with vacuum) on 16 vCPUs (AMD EPYC).", "HSE06 single point (104 atoms, 6 k-points, spin-polarised, cell with vacuum): 24 min on 32 vCPUs (Intel Xeon).", "HSE06 single point, 3 runs (spin-polarised, cell with vacuum): from 2.1 min (26 atoms, 9 k-points) to 31 min (78 atoms, 8 k-points) on 16 vCPUs (AMD EPYC), summing to 63 min.", "Together these used 182 vCPU-hours.", "These runs were for 7 cuts of its faces together."]}}